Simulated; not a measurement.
{"formula": "EuTiO3", "space_group": "Pm-3m", "property": "the elastic constants, and the bulk, shear and Young's moduli", "method": {"name": "small strains, starting from the crystal as relaxed in AM05", "program": "VASP 6.6.1", "run_in": "AM05", "as_run": ["VASP strained the relaxed crystal, in AM05."], "in_general": "The cell is strained slightly along each independent direction, its atoms are relaxed, and the elastic constants are read from the stresses, in the ground state's own method and magnetic order. The moduli are Hill's means for a dense polycrystal at 0 K. They say how a perfect crystal gives at first, and nothing of when it yields or breaks. Our DFT code, VASP or ABINIT gives the forces and stresses, and our own scripts fit the constants to them. Outside our DFT code they also relax the atoms, and they correct VASP's stress for its cutoff.", "caveats": ["The ground state's runs didn't search the filling of the open d or f shell, so a state of lower energy, perhaps with a gap, may have been missed."]}, "notes": ["VASP strained the relaxed crystal, in AM05."], "structure": {"cell": {"a": 3.881}, "sites": [["Eu", "1a", 0, 0, 0], ["Ti", "1b", 0.5, 0.5, 0.5], ["O", "3c", 0, 0.5, 0.5]], "relaxed_in": "AM05", "starting_structure": "a measured one from the Crystallography Open Database"}, "values": {"bulk_modulus_in_GPa": 190, "shear_modulus_in_GPa": 106, "Young's_modulus_in_GPa": 268}, "notes_on_the_results": {"notes": ["Elastic constants in GPa (atoms relaxed under strains of about 2%): C₁₁ = 358, C₁₂ = 106, C₄₄ = 94.1.", "A polycrystal, by Hill's mean: bulk modulus 190 GPa, shear modulus 106 GPa, Young's modulus 268 GPa, Poisson's ratio 0.26."]}, "run_times": {"this_calculation": ["The learned potential PET-OMat, finite-difference Hessian to precondition DFT's relaxation, 3 runs (10 atoms): 1 s each on 4 vCPUs (Intel Xeon), summing to 3 s.", "VASP, AM05 relaxation in a fixed cell for the elastic constants, 3 runs (10 atoms, 11×11×11 k-mesh, spin-polarised, 1 step): 2.9 to 8.7 min each on 16 vCPUs, summing to 20 min.", "Together these used 5.3 vCPU-hours."]}}